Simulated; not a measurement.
{"formula": "ScGe2", "space_group": "Cmcm", "property": "relaxed structure and formation energy", "method": {"name": "r²SCAN", "program": "dft", "known_error": "On alloys and other crystals with few anions or none in our tests, it missed measured formation enthalpies by 0.05 eV per atom and volumes by 1.5% on average."}, "notes": ["A learned potential took the relaxation's first steps, and DFT finished it. No distortion of lower symmetry was looked for, except any that an order of spins or orbitals brings, so the crystal may be unstable against one.", "The hull is built from a list of measured and predicted phases of these elements, in the same method. Most of those were relaxed by a learned potential and then loosely by DFT, which in a few left the potential's cell as it was.", "In our tests the cohesive energies of 22 transition metals missed by 0.4 eV per atom on average, and a compound carries its elements' errors in proportion.", "The states at the Fermi level are averaged over about 0.1 eV.", "A label such as Ge1 counts that element's sites, in the structure's order.", "The formation energy is relative to hcp Sc (ferromagnetic in r²SCAN, unlike the real metal; the moments lower it by about 40 meV per atom) and diamond Ge."], "values": {"formation_energy_eV_per_atom": -0.575, "energy_above_hull_meV_per_atom": 21, "cohesive_energy_eV_per_atom": 4.5, "band_gap_eV": 0.0, "states_at_fermi_level_per_eV_per_atom": 0.37, "unenhanced_sommerfeld_coefficient_mJ_per_K2_per_mol_of_atoms": 0.87, "density_g_per_cm3": 5.72, "volume_Å3_per_atom": 18.4, "magnetic_order": "none", "dimensions_of_bonding": 3, "is_polar": false, "nearest_neighbours_Å": {"Ge–Ge": 2.53, "Sc–Ge": 2.8}, "neighbours": {"Sc": "10 Ge at 2.80 to 3.08 Å and 2 Sc at 3.64 Å", "Ge1": "2 Ge at 2.53 Å (97° apart) and 6 Sc (4 at 2.80 and 2 at 3.08 Å)", "Ge2": "4 Ge at 2.70 Å and 4 Sc (2 at 2.92 and 2 at 2.94 Å)"}, "lowest_mixture_of_other_formulas": [{"formula": "ScGe", "space_group": "Cmcm", "share_of_atoms": 0.667, "formation_energy_eV_per_atom": -0.895, "structure_is_from": "the Materials Project"}, {"formula": "Ge", "share_of_atoms": 0.333}], "energy_above_that_mixture_meV_per_atom": 21}, "structure": {"cell": {"a": 3.862, "b": 15.096, "c": 3.786}, "sites": [["Sc", "4c", 0, 0.103, 0.25], ["Ge", "4c", 0, 0.4444, 0.25], ["Ge", "4c", 0, 0.7482, 0.25]], "relaxed_in": "r²SCAN", "before_relaxation": {"source": "a calculated one from the Materials Project", "space_group": "Cmcm", "cell": {"a": 3.858, "b": 15.092, "c": 3.792}, "sites": [["Sc", "4c", 0, 0.1031, 0.25], ["Ge", "4c", 0, 0.4446, 0.25], ["Ge", "4c", 0, 0.7479, 0.25]]}}, "measured": ["The measured superconducting critical temperature is 1.3 K (quoted by Winiarski et al., arXiv:1607.07603, 2016)."], "notes_on_the_results": {"notes": ["An estimate puts this formula's other structure higher. It rests on a stored DFT result in the DFT code's r²SCAN. The nearest is in space group I4_1/amd, and is estimated to lie about 5 meV per atom higher.", "The relaxed crystal is itself among the listed phases, one from the Materials Project, and the Materials Project or the COD lists a sample in its space group.", "No lower state came from starting with parallel spins."]}, "run_times": {"relaxation_and_ground_state": ["r²SCAN single point, 5 runs (6 atoms): from 3 s (270 k-points, light settings) to 17 s (72 k-points, spin-polarised) on 4 vCPUs (AMD EPYC), summing to 55 s.", "r²SCAN relaxation (6 atoms, 384 k-points, 6 steps): 34 s on 4 vCPUs (AMD EPYC).", "r²SCAN relaxation (6 atoms, 800 k-points, 6 steps): 18 s on 16 vCPUs (AMD EPYC).", "r²SCAN single point with band energies (6 atoms, 384 k-points, bands at 302 k-points): 5 s on 16 vCPUs (AMD EPYC).", "Together these used 12 vCPU-minutes."]}}